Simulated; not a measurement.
{"material": "amorphous Ge₁₈Sb₆Te₇₆", "family": "selector and phase-change alloys", "design": {"base": "Te", "second": "Sb", "second_percent": 6, "third": "Ge", "third_percent": 18, "fourth": null, "fourth_percent": 0}, "nominal_atomic_percent": {"Ge": 18.0, "Sb": 6.0, "Te": 76.0}, "method": "One cell of this glass, which learned potentials quenched from the melt and DFT then relaxed. One cell's values scatter about the glass's. The melts were cooled under a load, which was chosen to bring six trial glasses near their measured densities. So fast a quench leaves more disorder than a real glass has, and the composition may really crystallise or unmix. VASP then calculated the cells in r²SCAN+rVV10 at one k-point, without spin. A cell counts as relaxed if no force is over 0.15 eV/Å. A learned potential proposes how the ions follow a strain or a field, and directions in which it slides are pinned. That can leave one cell's modulus a fifth too high. The moduli are Voigt's averages, an upper bound. Neighbours are counted within 0.4 Å of the sum of their covalent radii but not across four-membered rings, and their means are over the atoms. The mean bond length averages each kind of bond's median. The formation energy is from the elements' crystals and molecules, whose runs had their own cutoff and k-meshes, with no correction. The electrons' responses are plain r²SCAN's. The spectrum is of independent electrons on a finer mesh, with the empty bands raised by HSE06's shift. Tauc's line is fitted where α is 100,000 to 400,000 per cm. The index is at 1550 nm, from that spectrum alone. The index leaves out the defects' absorption, below the Tauc gap or under 0.25 eV in r²SCAN. A nearly gapless cell's index can be a fifth from the others'.", "check_against_measurements": {"summary": "Against measurements on chalcogenide films and glasses, this method's mean error, and its root-mean-square error in a change, were: density 3% low and 4% (32 cases, and 1 with no value); Young's modulus 14% low and 20% (32 cases); index 7% high and 11% (18 cases); dielectric constant κ 4% high and 24% (8 cases, and 2 with no value); Tauc gap 22% low and 29% (27 cases). Over amorphous materials of all sorts, they were 1% high and 2% for 50 bond lengths, and 1% high and 13% for 53 coordination numbers. Between like materials the Tauc gap did no better than predicting no change. There were too few cases to judge dielectric constant κ. No formation energy or thermal conductivity was compared.", "properties": {"density": {"bar": "met", "least_change_taken_as_resolved": "10%"}, "Young's modulus": {"bar": "missed, with an error in a change of 20%, against a bar of 13% and 44% for predicting no change", "least_change_taken_as_resolved": "22%"}, "refractive index": {"bar": "missed, with an error in a change of 11%, against a bar of 3.5% and 22% for predicting no change", "least_change_taken_as_resolved": "13%"}, "mean bond length": {"bar": "missed, with an error in a change of 2.7% among films, against a bar of 2% and 22% for predicting no change", "least_change_taken_as_resolved": "4%"}, "mean coordination number": {"bar": "missed, with an error in a change of 13% (15% among films), against a bar of 10% and 69% for predicting no change", "least_change_taken_as_resolved": "17%"}}, "failed": {"Tauc gap, between like materials": "an error in a change of 29%, against a bar of 9% and 24% for predicting no change"}}, "atoms_in_the_cell": {"Ge": 18, "Sb": 6, "Te": 76}, "density_g_per_cm3": 5.523, "youngs_modulus_gpa": 19.928, "mean_coordination": 2.54, "mean_bond_length_angstrom": 2.748, "formation_energy_ev_per_atom": 0.075, "bulk_modulus_gpa": 15.147, "shear_modulus_gpa": 7.78, "failures": [], "structure_from_the_learned_potential": {"cubic_cell_side_angstrom": 15.099, "positions_angstrom": {"Ge": [[12.288, 7.321, 1.43], [6.084, 14.932, 5.272], [3.992, 4.272, 15.014], [10.929, 10.247, 3.316], [9.52, 7.752, 11.179], [2.38, 0.137, 13.718], [1.966, 11.272, 3.665], [0.071, 0.974, 7.452], [1.314, 4.323, 7.488], [6.366, 6.739, 5.742], [9.282, 9.962, 14.867], [5.398, 2.97, 6.672], [12.141, 9.49, 9.855], [5.287, 12.882, 13.505], [10.2, 7.342, 5.395], [3.546, 4.362, 10.643], [0.767, 12.668, 6.333], [7.133, 2.405, 0.276]], "Sb": [[10.916, 0.262, 13.418], [11.38, 3.45, 0.936], [7.729, 5.068, 13.012], [2.104, 11.936, 12.26], [7.457, 11.327, 4.752], [13.248, 6.088, 8.352]], "Te": [[12.816, 1.38, 11.661], [14.761, 2.868, 9.125], [1.352, 13.85, 4.083], [5.397, 2.075, 4.229], [11.646, 2.625, 7.086], [14.81, 10.146, 2.792], [11.876, 9.576, 0.196], [2.275, 10.589, 6.184], [6.483, 4.833, 0.98], [3.9, 9.233, 9.33], [1.746, 1.994, 5.686], [10.11, 2.326, 4.745], [9.289, 14.207, 10.9], [4.489, 1.355, 12.708], [12.956, 12.16, 3.666], [7.54, 2.602, 8.011], [2.789, 6.452, 3.556], [2.086, 6.323, 9.403], [4.99, 14.129, 7.507], [10.538, 5.789, 7.485], [12.412, 4.009, 3.693], [1.582, 8.053, 1.579], [7.133, 12.203, 7.49], [5.218, 9.047, 5.161], [14.37, 12.805, 15.077], [9.63, 13.266, 4.41], [7.421, 13.663, 14.784], [12.084, 7.53, 11.609], [8.151, 9.446, 2.068], [1.83, 3.658, 12.625], [3.915, 10.085, 2.222], [4.952, 14.138, 11.2], [8.047, 8.14, 13.308], [10.78, 4.677, 13.19], [1.662, 1.128, 0.926], [13.331, 11.962, 6.44], [14.172, 1.897, 3.728], [1.435, 10.497, 9.805], [5.846, 8.13, 0.85], [0.589, 14.486, 11.985], [11.727, 12.624, 13.859], [0.532, 7.461, 11.435], [10.074, 5.99, 1.153], [7.624, 2.156, 12.801], [14.579, 4.958, 12.038], [5.092, 6.213, 11.975], [11.121, 13.257, 9.079], [3.543, 6.827, 14.24], [13.531, 8.796, 7.762], [13.008, 0.405, 6.011], [9.57, 9.768, 9.548], [5.824, 11.018, 10.265], [14.5, 2.437, 0.147], [6.776, 8.452, 7.599], [14.492, 6.23, 0.69], [10.465, 13.096, 1.417], [3.511, 1.656, 7.93], [9.984, 9.906, 5.924], [8.288, 6.021, 4.16], [0.056, 10.524, 13.607], [8.573, 0.318, 6.232], [4.264, 5.308, 6.482], [14.736, 5.725, 5.993], [13.059, 11.883, 10.53], [8.291, 5.639, 10.197], [5.65, 0.486, 1.177], [5.504, 13.063, 3.596], [1.071, 13.962, 8.567], [10.877, 3.213, 10.802], [9.249, 1.723, 1.63], [12.435, 7.955, 4.014], [8.899, 11.878, 12.856], [2.512, 4.093, 2.165], [5.028, 10.362, 12.927], [12.646, 0.386, 0.793], [3.193, 13.089, 15.053]]}}, "structure_relaxed_by_dft": {"cubic_cell_side_angstrom": 15.224, "positions_angstrom": {"Ge": [[12.382, 7.285, 1.6], [6.183, 0.213, 5.314], [4.076, 4.23, 15.13], [11.066, 10.365, 3.306], [9.705, 7.823, 11.415], [2.253, 15.165, 14.076], [1.999, 11.255, 3.767], [0.004, 1.087, 7.544], [1.239, 4.455, 7.535], [6.348, 6.98, 5.724], [9.447, 9.717, 15.073], [5.303, 3.277, 6.735], [12.231, 9.687, 10.078], [5.375, 12.695, 13.669], [10.204, 7.529, 5.496], [3.67, 4.504, 10.66], [0.847, 12.837, 6.325], [7.189, 2.28, 0.53]], "Sb": [[10.632, 0.001, 13.174], [11.11, 2.652, 0.9], [8.137, 5.024, 13.333], [2.139, 11.933, 12.366], [7.727, 11.706, 4.803], [13.324, 6.383, 8.456]], "Te": [[12.632, 1.359, 11.69], [14.936, 2.981, 9.292], [1.603, 13.873, 4.038], [5.363, 2.42, 4.296], [11.75, 3.035, 7.11], [14.965, 10.189, 2.792], [12.058, 9.486, 0.201], [2.305, 10.686, 6.312], [6.603, 4.839, 1.077], [4.111, 9.254, 9.183], [1.605, 2.01, 5.651], [10.14, 2.418, 4.897], [9.207, 14.204, 10.786], [4.459, 1.209, 13.257], [13.141, 12.331, 3.598], [7.465, 2.999, 8.02], [2.737, 6.457, 3.525], [2.166, 6.446, 9.386], [4.981, 14.447, 7.423], [10.563, 6.054, 7.672], [12.568, 3.699, 3.169], [1.48, 8.036, 1.527], [7.18, 12.535, 7.503], [5.326, 9.344, 5.048], [14.369, 12.655, 15.159], [9.893, 13.618, 4.78], [7.584, 13.275, 14.987], [12.29, 7.615, 11.75], [8.316, 9.37, 2.137], [2.006, 3.839, 12.712], [4.017, 10.109, 2.455], [5.1, 14.23, 11.541], [8.052, 8.092, 13.512], [11.095, 4.878, 13.385], [1.317, 1.339, 0.865], [13.5, 12.324, 6.355], [14.227, 1.543, 3.789], [1.602, 10.561, 9.901], [6.024, 7.952, 0.853], [0.737, 14.519, 12.079], [11.78, 12.522, 13.925], [0.641, 7.651, 11.426], [10.34, 5.754, 1.388], [7.852, 2.106, 13.2], [14.874, 5.122, 12.069], [5.289, 6.185, 12.141], [11.313, 13.455, 9.152], [3.713, 6.83, 14.385], [13.495, 9.102, 7.859], [12.926, 0.6, 6.208], [9.645, 9.899, 9.808], [5.885, 11.178, 10.16], [14.425, 2.092, 14.4], [6.932, 8.465, 7.727], [14.622, 6.253, 0.755], [10.653, 13.159, 1.225], [3.45, 1.804, 7.875], [10.017, 10.164, 5.941], [8.336, 6.21, 4.174], [15.214, 10.519, 13.609], [8.638, 0.508, 6.453], [4.185, 5.625, 6.438], [14.721, 5.85, 6.067], [13.146, 12.093, 10.738], [8.484, 5.662, 10.477], [5.313, 0.408, 0.878], [5.998, 13.824, 3.326], [1.07, 14.154, 8.572], [10.896, 3.449, 10.944], [8.987, 1.18, 2.098], [12.489, 8.094, 4.173], [8.886, 11.58, 13.174], [2.441, 4.105, 2.101], [5.016, 10.279, 12.75], [12.666, 0.276, 0.505], [3.294, 13.042, 0.056]]}}, "run_times": ["melt and quench on a learned NEP in LAMMPS, and an anneal on PET-MAD-S 1.6, 6 runs (100 atoms): 865 to 1,266 s each on 4 vCPUs (AMD EPYC).", "r²SCAN+rVV10 relaxation in VASP, 6 runs (100 atoms): 814 to 3,491 s each on 16 vCPUs (AMD EPYC, Intel Xeon).", "r²SCAN response to a field in VASP, with no result, 3 runs: 111 to 132 s each on 16 vCPUs (AMD EPYC).", "r²SCAN+rVV10 elastic constants in VASP, 6 runs (100 atoms): 870 to 1,744 s each on 16 vCPUs (AMD EPYC, Intel Xeon).", "HSE06 levels in VASP, 4 runs (100 atoms): 203 to 310 s each on 16 vCPUs (AMD EPYC, Intel Xeon).", "r²SCAN optical spectrum in VASP, 4 runs (100 atoms): 535 to 845 s each on 16 vCPUs (AMD EPYC, Intel Xeon).", "r²SCAN response to a field in VASP (100 atoms): 2,861 s on 16 vCPUs (Intel Xeon).", "r²SCAN+rVV10 force constants in VASP (100 atoms): 859 s on 16 vCPUs (AMD EPYC)."]}